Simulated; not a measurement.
{"material": "amorphous Ga₁O₁.₀₉N₀.₂₇ on InP", "family": "amorphous insulators on silicon, germanium and other cubic channels", "design": {"channel": "InP", "host": "Ga", "guest": null, "share": 0.2, "nitrogen": 0.2}, "what": "one periodic stack of amorphous Ga₁O₁.₀₉N₀.₂₇ and InP(001), with two interfaces", "formula": "Ga75In48N23O90P40", "method": "A stack is periodic, with two abrupt interfaces on InP(001), and has no native oxide, interlayer, hydrogen or fixed charge. Both of the channel's faces end in In. The insulator has just enough extra anions to take the electrons of the faces' cut bonds. The insulator was melted and quenched between the faces by the learned potential PET-MAD, with every mass set to 25 u, under restraints that keep the channel whole, its back bonds free of anions, the anions apart and the film unpolarised. Then r²SCAN relaxed it for up to about eight steps at one k-point, with the channel's inner planes held, and lined up the two sides by the potentials at their atoms. The insulator's edges are medians over 6 cells of the glass alone, which PET-MAD quenched and r²SCAN relaxed. They are from PBE0 with 1/ε∞ of exact exchange, in one snapshot of PET-MAD's zero-point and 300 K vibrations. The channel's edges are HSE06's at r²SCAN's lattice, with the valence edge raised as spin–orbit coupling raises r²SCAN's. The code is our DFT code, but for the channel's lattice and spin–orbit shift and the glass's ε∞, which are VASP's.", "check_against_measurements": {"summary": "This method failed its check, against internal photoemission from one group on 12 channels and photoemission from seven groups on silicon. Between channels, a change in the insulator's conduction edge over the channel's valence edge was 0.68 eV off (root mean square), where 0.5 was allowed and predicting no change gives 0.70. A change of insulator was 0.69 eV off for electrons, against 0.64, and 0.87 for holes, against 0.92. Without silica, both were about twice as far off as predicting no change. Against internal photoemission, the conduction edges of insulators other than silica lay 0.5 eV too low on silicon, on average, and 0.5 eV too high on germanium. Barriers for holes were 0.7 eV too high on average, and Al₂O₃'s and HfO₂'s on silicon 0.9 to 2.3 eV too high. Nine of the alloy channels weren't compared, SiGe among them. The channel's gap, which the barrier for electrons subtracts, is unchecked, as are the density, the permittivity and the bonds.", "properties": {}}, "caveats": ["The potential feels no long-range field, and it sets where the ions near the interface end up, and so the interface's dipole. Melting eight pairs again in r²SCAN moved their mean barriers by up to 0.7 eV, and the standard errors leave that out.", "A stack has a gap if r²SCAN gives it over 0.3 eV at its one k-point. The others are averaged in, and the mean is unsound if they are the majority.", "By our own rule, a cell is partly crystallised if its cations' strongest Bragg peak is over half a perfect crystal's. Glassy ones have 0.15 to 0.4 of it, and some lie between.", "The hybrid's gaps of these glasses can miss those of real films by about 2 eV either way. Silica's is 9.9 eV against a measured 8.9 (Afanas'ev and Stesmans, 2000)."], "this_stack": {"electron_barrier_ev": 0.661, "hole_barrier_ev": 1.637, "r2scan_gap_at_one_k_point_ev": 1.321}, "mean_of_all_stacks": {"electron_barrier_ev": 0.614, "hole_barrier_ev": 1.69, "percent_with_a_gap": 100.0}, "partly_crystallised": false, "strongest_bragg_peak_of_the_cations": 0.142, "mean_atom_of_the_channel_faces": {"bonds_to_insulator_anions": 2.312, "bonds_to_insulator_cations": 0.188, "bonds_along_the_face": 0.0, "share_with_under_four_bonds": 0.0}, "largest_force_left_ev_angstrom": 0.043, "quench_ps": 15.0, "structure_from_learned_potential": {"lattice_angstrom": [[11.81, 0.0, 0.0], [0.0, 11.81, 0.0], [0.0, 0.0, 34.172]], "sites_fractional": [["In", 0.0376, 0.0199, 0.4464], ["In", 0.2393, 0.2738, 0.4364], ["In", 0.041, 0.515, 0.4269], ["In", 0.2391, 0.7555, 0.429], ["In", 0.5279, 0.0344, 0.4305], ["In", 0.7582, 0.2489, 0.4391], ["In", 0.4947, 0.5035, 0.4242], ["In", 0.8006, 0.7777, 0.4257], ["P", 0.1368, 0.3781, 0.3826], ["P", 0.3747, 0.1377, 0.3925], ["P", 0.1266, 0.8941, 0.3897], ["P", 0.3741, 0.6396, 0.3862], ["P", 0.639, 0.3782, 0.3915], ["P", 0.8831, 0.121, 0.3946], ["P", 0.638, 0.885, 0.3911], ["P", 0.8974, 0.6313, 0.3844], ["In", 0.997, 0.2478, 0.3471], ["In", 0.2596, 0.0102, 0.3464], ["In", 0.0126, 0.7634, 0.3438], ["In", 0.2579, 0.5077, 0.3428], ["In", 0.5043, 0.2555, 0.3474], ["In", 0.7601, 0.0103, 0.3462], ["In", 0.5094, 0.7613, 0.3456], ["In", 0.7583, 0.5066, 0.3462], ["P", 0.125, 0.125, 0.3024], ["P", 0.375, 0.375, 0.3024], ["P", 0.125, 0.625, 0.3024], ["P", 0.375, 0.875, 0.3024], ["P", 0.625, 0.125, 0.3024], ["P", 0.875, 0.375, 0.3024], ["P", 0.625, 0.625, 0.3024], ["P", 0.875, 0.875, 0.3024], ["In", 0.0, 0.0, 0.2592], ["In", 0.25, 0.25, 0.2592], ["In", 0.0, 0.5, 0.2592], ["In", 0.25, 0.75, 0.2592], ["In", 0.5, 0.0, 0.2592], ["In", 0.75, 0.25, 0.2592], ["In", 0.5, 0.5, 0.2592], ["In", 0.75, 0.75, 0.2592], ["P", 0.125, 0.375, 0.216], ["P", 0.375, 0.125, 0.216], ["P", 0.125, 0.875, 0.216], ["P", 0.375, 0.625, 0.216], ["P", 0.625, 0.375, 0.216], ["P", 0.875, 0.125, 0.216], ["P", 0.625, 0.875, 0.216], ["P", 0.875, 0.625, 0.216], ["In", 0.0, 0.25, 0.1728], ["In", 0.25, 0.0, 0.1728], ["In", 0.0, 0.75, 0.1728], ["In", 0.25, 0.5, 0.1728], ["In", 0.5, 0.25, 0.1728], ["In", 0.75, 0.0, 0.1728], ["In", 0.5, 0.75, 0.1728], ["In", 0.75, 0.5, 0.1728], ["P", 0.125, 0.125, 0.1296], ["P", 0.375, 0.375, 0.1296], ["P", 0.125, 0.625, 0.1296], ["P", 0.375, 0.875, 0.1296], ["P", 0.625, 0.125, 0.1296], ["P", 0.875, 0.375, 0.1296], ["P", 0.625, 0.625, 0.1296], ["P", 0.875, 0.875, 0.1296], ["In", 0.9954, 0.0082, 0.0863], ["In", 0.246, 0.2494, 0.0854], ["In", 0.0059, 0.4936, 0.0841], ["In", 0.2541, 0.7444, 0.0865], ["In", 0.5001, 0.9997, 0.087], ["In", 0.7523, 0.2527, 0.0853], ["In", 0.5003, 0.5021, 0.0857], ["In", 0.7514, 0.7493, 0.0859], ["P", 0.1247, 0.3645, 0.038], ["P", 0.3686, 0.1163, 0.0436], ["P", 0.1315, 0.8808, 0.0479], ["P", 0.3774, 0.6228, 0.0396], ["P", 0.6333, 0.3867, 0.0418], ["P", 0.8869, 0.1432, 0.041], ["P", 0.6322, 0.8849, 0.0443], ["P", 0.8769, 0.6212, 0.0419], ["In", 0.0037, 0.2528, 0.9826], ["In", 0.2667, 0.9724, 0.9986], ["In", 0.9899, 0.7727, 0.0082], ["In", 0.2694, 0.473, 0.9978], ["In", 0.5007, 0.2497, 0.0095], ["In", 0.7539, 0.0224, 0.0019], ["In", 0.5129, 0.755, 0.0021], ["In", 0.7518, 0.5091, 0.9927], ["O", 0.6841, 0.2819, 0.824], ["O", 0.3951, 0.8704, 0.975], ["O", 0.3548, 0.0486, 0.8168], ["Ga", 0.837, 0.5419, 0.7037], ["Ga", 0.1819, 0.6962, 0.8303], ["O", 0.963, 0.3572, 0.537], ["O", 0.5456, 0.621, 0.8815], ["O", 0.1409, 0.2365, 0.6893], ["Ga", 0.5398, 0.9161, 0.5221], ["O", 0.3042, 0.7678, 0.4863], ["Ga", 0.8768, 0.4169, 0.9213], ["N", 0.8707, 0.8913, 0.9761], ["N", 0.985, 0.1149, 0.9386], ["O", 0.6335, 0.8642, 0.765], ["Ga", 0.2739, 0.5035, 0.6588], ["Ga", 0.0242, 0.6031, 0.6395], ["Ga", 0.4045, 0.3255, 0.9224], ["Ga", 0.3833, 0.653, 0.5094], ["Ga", 0.5787, 0.1806, 0.5181], ["Ga", 0.8547, 0.8091, 0.8672], ["Ga", 0.9008, 0.1661, 0.6255], ["Ga", 0.6885, 0.0655, 0.578], ["Ga", 0.8118, 0.3091, 0.5329], ["O", 0.291, 0.7811, 0.5706], ["Ga", 0.381, 0.1087, 0.8693], ["O", 0.1431, 0.0836, 0.8683], ["O", 0.8858, 0.3821, 0.9734], ["Ga", 0.1397, 0.195, 0.746], ["Ga", 0.5538, 0.2357, 0.7089], ["Ga", 0.8723, 0.1403, 0.9023], ["Ga", 0.0081, 0.949, 0.9444], ["Ga", 0.7971, 0.4432, 0.6206], ["Ga", 0.3357, 0.3858, 0.8374], ["O", 0.3736, 0.3975, 0.4484], ["N", 0.9369, 0.5119, 0.6019], ["Ga", 0.3263, 0.9039, 0.8312], ["O", 0.9494, 0.6437, 0.6847], ["Ga", 0.152, 0.86, 0.6502], ["Ga", 0.3782, 0.767, 0.6192], ["O", 0.007, 0.4824, 0.9007], ["N", 0.3084, 0.154, 0.6192], ["Ga", 0.6183, 0.4491, 0.5413], ["O", 0.083, 0.615, 0.5432], ["O", 0.9052, 0.4165, 0.4497], ["Ga", 0.2391, 0.8764, 0.5203], ["Ga", 0.5671, 0.2674, 0.8581], ["O", 0.745, 0.0622, 0.7714], ["Ga", 0.3845, 0.255, 0.6508], ["N", 0.9128, 0.854, 0.4714], ["N", 0.323, 0.5107, 0.5261], ["Ga", 0.8192, 0.0113, 0.8146], ["O", 0.1211, 0.4145, 0.479], ["O", 0.9579, 0.9361, 0.8154], ["Ga", 0.1616, 0.4869, 0.5248], ["Ga", 0.3945, 0.5965, 0.8873], ["Ga", 0.8204, 0.8693, 0.5964], ["O", 0.5384, 0.7167, 0.698], ["Ga", 0.337, 0.3811, 0.7428], ["O", 0.8994, 0.9171, 0.6948], ["O", 0.8622, 0.2229, 0.4877], ["O", 0.4418, 0.9307, 0.6222], ["O", 0.4406, 0.9449, 0.7138], ["N", 0.8065, 0.0326, 0.6147], ["O", 0.0863, 0.1919, 0.4582], ["N", 0.1, 0.0039, 0.6526], ["Ga", 0.6087, 0.8156, 0.8169], ["Ga", 0.1564, 0.143, 0.9183], ["O", 0.7363, 0.0665, 0.9182], ["Ga", 0.9509, 0.6454, 0.7839], ["Ga", 0.5648, 0.6616, 0.5728], ["Ga", 0.1675, 0.4258, 0.9057], ["O", 0.8379, 0.2942, 0.8917], ["O", 0.7149, 0.1912, 0.547], ["Ga", 0.9143, 0.3971, 0.7668], ["O", 0.3901, 0.355, 0.976], ["Ga", 0.0928, 0.3882, 0.7004], ["Ga", 0.6429, 0.9667, 0.8871], ["O", 0.2969, 0.7955, 0.6661], ["O", 0.7178, 0.4092, 0.4981], ["O", 0.3675, 0.458, 0.7884], ["O", 0.5476, 0.0917, 0.8786], ["O", 0.1157, 0.4801, 0.6537], ["O", 0.6166, 0.1552, 0.4658], ["Ga", 0.6272, 0.722, 0.7426], ["Ga", 0.6071, 0.0062, 0.7458], ["Ga", 0.8098, 0.517, 0.4748], ["Ga", 0.1563, 0.1501, 0.6365], ["N", 0.6926, 0.2964, 0.7215], ["Ga", 0.4096, 0.1673, 0.7875], ["O", 0.7348, 0.5477, 0.6579], ["O", 0.7319, 0.9265, 0.5528], ["Ga", 0.1763, 0.6892, 0.9298], ["O", 0.6766, 0.616, 0.5382], ["Ga", 0.4948, 0.0028, 0.6679], ["O", 0.3292, 0.6381, 0.837], ["Ga", 0.0385, 0.3691, 0.5892], ["O", 0.1798, 0.4164, 0.5727], ["Ga", 0.998, 0.5751, 0.858], ["O", 0.8728, 0.7644, 0.5596], ["Ga", 0.3149, 0.0736, 0.4967], ["O", 0.4246, 0.3229, 0.7007], ["O", 0.5171, 0.3266, 0.5254], ["O", 0.1883, 0.5411, 0.9484], ["Ga", 0.8455, 0.286, 0.8357], ["O", 0.8967, 0.6848, 0.8373], ["O", 0.349, 0.7158, 0.7518], ["O", 0.1175, 0.6727, 0.88], ["O", 0.3498, 0.9481, 0.8838], ["O", 0.9037, 0.614, 0.5032], ["Ga", 0.0741, 0.9549, 0.855], ["Ga", 0.423, 0.667, 0.795], ["N", 0.423, 0.2513, 0.8356], ["O", 0.495, 0.758, 0.5348], ["Ga", 0.901, 0.772, 0.7103], ["N", 0.0745, 0.3494, 0.7563], ["O", 0.5705, 0.8652, 0.9181], ["Ga", 0.0164, 0.7359, 0.4919], ["O", 0.2467, 0.4667, 0.7101], ["N", 0.8581, 0.5425, 0.7576], ["O", 0.7513, 0.8175, 0.6405], ["Ga", 0.6569, 0.6271, 0.9167], ["O", 0.7532, 0.5086, 0.9297], ["Ga", 0.9992, 0.3055, 0.4834], ["O", 0.8552, 0.2603, 0.78], ["O", 0.5157, 0.159, 0.661], ["Ga", 0.3441, 0.4851, 0.5832], ["N", 0.7261, 0.897, 0.8446], ["O", 0.4994, 0.6035, 0.4762], ["O", 0.1055, 0.6611, 0.4554], ["Ga", 0.921, 0.6062, 0.5573], ["O", 0.5397, 0.7181, 0.6205], ["Ga", 0.616, 0.169, 0.9292], ["N", 0.0766, 0.7454, 0.6229], ["O", 0.7373, 0.4067, 0.5725], ["O", 0.7992, 0.2917, 0.6368], ["O", 0.9874, 0.7807, 0.7555], ["N", 0.1734, 0.8579, 0.8197], ["Ga", 0.1025, 0.4254, 0.8046], ["O", 0.8641, 0.1265, 0.8479], ["N", 0.0355, 0.2235, 0.6092], ["O", 0.2001, 0.981, 0.4773], ["O", 0.7801, 0.7355, 0.9075], ["O", 0.3177, 0.2261, 0.4927], ["Ga", 0.8176, 0.2756, 0.6915], ["O", 0.3014, 0.0036, 0.5456], ["N", 0.0845, 0.5862, 0.8079], ["O", 0.9425, 0.4145, 0.8257], ["N", 0.5353, 0.0554, 0.5552], ["O", 0.7535, 0.7094, 0.7113], ["O", 0.6449, 0.9916, 0.6912], ["Ga", 0.7815, 0.9832, 0.6678], ["O", 0.3227, 0.1845, 0.9126], ["N", 0.0821, 0.0455, 0.7468], ["Ga", 0.6244, 0.6848, 0.4916], ["Ga", 0.4144, 0.8571, 0.9211], ["O", 0.6128, 0.1317, 0.981], ["O", 0.3158, 0.6074, 0.6193], ["N", 0.3369, 0.4461, 0.8919], ["O", 0.6576, 0.8395, 0.4898], ["O", 0.3597, 0.3991, 0.6294], ["O", 0.3331, 0.7171, 0.917], ["Ga", 0.6999, 0.2211, 0.7712], ["O", 0.7198, 0.6296, 0.4528], ["O", 0.5849, 0.6651, 0.7908], ["O", 0.0948, 0.8249, 0.5302], ["Ga", 0.3961, 0.7965, 0.7107], ["O", 0.2885, 0.2355, 0.7603], ["Ga", 0.3898, 0.0508, 0.589], ["O", 0.4466, 0.9833, 0.4825], ["Ga", 0.0693, 0.9131, 0.7763], ["Ga", 0.3843, 0.3726, 0.5011], ["Ga", 0.6599, 0.6994, 0.6603], ["O", 0.168, 0.0077, 0.9509], ["Ga", 0.015, 0.0335, 0.698], ["O", 0.0837, 0.788, 0.9562], ["Ga", 0.8088, 0.8531, 0.5135], ["O", 0.1308, 0.2971, 0.9351], ["O", 0.9692, 0.8992, 0.8916], ["Ga", 0.7636, 0.7875, 0.9583], ["N", 0.562, 0.3058, 0.9115], ["O", 0.5059, 0.5167, 0.5724], ["Ga", 0.1406, 0.7342, 0.5743], ["O", 0.8876, 0.1305, 0.6818], ["N", 0.6529, 0.6768, 0.9715], ["N", 0.5394, 0.1478, 0.7566], ["O", 0.9205, 0.3984, 0.6954], ["O", 0.4542, 0.8185, 0.8209], ["O", 0.1784, 0.3733, 0.8468]]}, "structure_after_r2scan": {"lattice_angstrom": [[11.81, 0.0, 0.0], [0.0, 11.81, 0.0], [0.0, 0.0, 34.172]], "sites_fractional": [["In", 0.0263, 0.0124, 0.4457], ["In", 0.2306, 0.2615, 0.4365], ["In", 0.0298, 0.5019, 0.4288], ["In", 0.2265, 0.746, 0.4311], ["In", 0.5177, 0.0242, 0.4319], ["In", 0.7464, 0.239, 0.4407], ["In", 0.4805, 0.4922, 0.4248], ["In", 0.789, 0.764, 0.4262], ["P", 0.1309, 0.3719, 0.3833], ["P", 0.3689, 0.1305, 0.3927], ["P", 0.1206, 0.8876, 0.3906], ["P", 0.3661, 0.6352, 0.3875], ["P", 0.6306, 0.3718, 0.3926], ["P", 0.8747, 0.1158, 0.3951], ["P", 0.6314, 0.8783, 0.3922], ["P", 0.8918, 0.6229, 0.385], ["In", 0.9913, 0.2425, 0.3473], ["In", 0.2539, 0.0035, 0.3464], ["In", 0.007, 0.7576, 0.3443], ["In", 0.2524, 0.5028, 0.3433], ["In", 0.4995, 0.2503, 0.3474], ["In", 0.7541, 0.0036, 0.3465], ["In", 0.5038, 0.7555, 0.3461], ["In", 0.7516, 0.5002, 0.3466], ["P", 0.125, 0.125, 0.3024], ["P", 0.375, 0.375, 0.3024], ["P", 0.125, 0.625, 0.3024], ["P", 0.375, 0.875, 0.3024], ["P", 0.625, 0.125, 0.3024], ["P", 0.875, 0.375, 0.3024], ["P", 0.625, 0.625, 0.3024], ["P", 0.875, 0.875, 0.3024], ["In", 0.0, 0.0, 0.2592], ["In", 0.25, 0.25, 0.2592], ["In", 0.0, 0.5, 0.2592], ["In", 0.25, 0.75, 0.2592], ["In", 0.5, 0.0, 0.2592], ["In", 0.75, 0.25, 0.2592], ["In", 0.5, 0.5, 0.2592], ["In", 0.75, 0.75, 0.2592], ["P", 0.125, 0.375, 0.216], ["P", 0.375, 0.125, 0.216], ["P", 0.125, 0.875, 0.216], ["P", 0.375, 0.625, 0.216], ["P", 0.625, 0.375, 0.216], ["P", 0.875, 0.125, 0.216], ["P", 0.625, 0.875, 0.216], ["P", 0.875, 0.625, 0.216], ["In", 0.0, 0.25, 0.1728], ["In", 0.25, 0.0, 0.1728], ["In", 0.0, 0.75, 0.1728], ["In", 0.25, 0.5, 0.1728], ["In", 0.5, 0.25, 0.1728], ["In", 0.75, 0.0, 0.1728], ["In", 0.5, 0.75, 0.1728], ["In", 0.75, 0.5, 0.1728], ["P", 0.125, 0.125, 0.1296], ["P", 0.375, 0.375, 0.1296], ["P", 0.125, 0.625, 0.1296], ["P", 0.375, 0.875, 0.1296], ["P", 0.625, 0.125, 0.1296], ["P", 0.875, 0.375, 0.1296], ["P", 0.625, 0.625, 0.1296], ["P", 0.875, 0.875, 0.1296], ["In", 0.9955, 0.0068, 0.0866], ["In", 0.2457, 0.2489, 0.0851], ["In", 0.0064, 0.4914, 0.0842], ["In", 0.2547, 0.7429, 0.0864], ["In", 0.4986, 0.0004, 0.0865], ["In", 0.7524, 0.2513, 0.0853], ["In", 0.4986, 0.5025, 0.0854], ["In", 0.7508, 0.7481, 0.0853], ["P", 0.1172, 0.3571, 0.0382], ["P", 0.3637, 0.1126, 0.0429], ["P", 0.1275, 0.8765, 0.0486], ["P", 0.3725, 0.6189, 0.0388], ["P", 0.629, 0.3816, 0.0424], ["P", 0.8808, 0.1348, 0.0409], ["P", 0.6266, 0.8805, 0.0439], ["P", 0.8724, 0.613, 0.0421], ["In", 0.9907, 0.2406, 0.983], ["In", 0.2589, 0.9668, 0.9984], ["In", 0.9863, 0.7651, 0.0098], ["In", 0.2616, 0.4662, 0.9986], ["In", 0.4968, 0.2461, 0.0091], ["In", 0.7486, 0.0138, 0.0004], ["In", 0.507, 0.752, 0.0005], ["In", 0.7461, 0.4987, 0.9928], ["O", 0.6675, 0.2577, 0.8243], ["O", 0.3808, 0.8597, 0.9748], ["O", 0.3354, 0.0326, 0.8188], ["Ga", 0.8172, 0.5236, 0.7053], ["Ga", 0.1693, 0.6802, 0.8298], ["O", 0.9476, 0.341, 0.5386], ["O", 0.5353, 0.6019, 0.8832], ["O", 0.13, 0.2223, 0.6904], ["Ga", 0.5157, 0.8978, 0.5232], ["O", 0.2868, 0.7538, 0.4892], ["Ga", 0.8615, 0.3994, 0.9204], ["N", 0.8645, 0.8779, 0.978], ["N", 0.9653, 0.1011, 0.9399], ["O", 0.5986, 0.8405, 0.7684], ["Ga", 0.2552, 0.4855, 0.6598], ["Ga", 0.0035, 0.5863, 0.6411], ["Ga", 0.3913, 0.3126, 0.9232], ["Ga", 0.3666, 0.6367, 0.5108], ["Ga", 0.5651, 0.1621, 0.52], ["Ga", 0.8389, 0.7932, 0.868], ["Ga", 0.8825, 0.1465, 0.6287], ["Ga", 0.6759, 0.0463, 0.5793], ["Ga", 0.7967, 0.2923, 0.5341], ["O", 0.2659, 0.7713, 0.5744], ["Ga", 0.3624, 0.0923, 0.8711], ["O", 0.1196, 0.0712, 0.869], ["O", 0.8751, 0.3706, 0.9731], ["Ga", 0.122, 0.1776, 0.7465], ["Ga", 0.5356, 0.2131, 0.7098], ["Ga", 0.854, 0.1207, 0.9028], ["Ga", 0.9951, 0.9371, 0.9449], ["Ga", 0.7798, 0.4243, 0.6221], ["Ga", 0.3198, 0.3671, 0.8399], ["O", 0.3632, 0.3845, 0.4502], ["N", 0.9196, 0.493, 0.6038], ["Ga", 0.3118, 0.8872, 0.8344], ["O", 0.9272, 0.6266, 0.6861], ["Ga", 0.1319, 0.8425, 0.6518], ["Ga", 0.3578, 0.7494, 0.6207], ["O", 0.9932, 0.466, 0.9004], ["N", 0.2893, 0.1328, 0.6208], ["Ga", 0.6028, 0.4321, 0.5426], ["O", 0.0672, 0.5973, 0.546], ["O", 0.8915, 0.4008, 0.4497], ["Ga", 0.2187, 0.8618, 0.5228], ["Ga", 0.5513, 0.2491, 0.8587], ["O", 0.7227, 0.0369, 0.7728], ["Ga", 0.3662, 0.235, 0.6517], ["N", 0.8951, 0.8353, 0.4726], ["N", 0.3084, 0.494, 0.528], ["Ga", 0.798, 0.9867, 0.8158], ["O", 0.1049, 0.4038, 0.4809], ["O", 0.9407, 0.9174, 0.8163], ["Ga", 0.1468, 0.4711, 0.5271], ["Ga", 0.383, 0.5842, 0.8866], ["Ga", 0.8084, 0.8498, 0.5975], ["O", 0.5147, 0.6925, 0.6995], ["Ga", 0.3184, 0.3604, 0.7422], ["O", 0.8757, 0.8992, 0.6974], ["O", 0.8496, 0.2084, 0.4892], ["O", 0.4214, 0.9109, 0.6239], ["O", 0.4156, 0.9226, 0.7157], ["N", 0.7882, 0.0124, 0.6185], ["O", 0.0754, 0.1823, 0.4587], ["N", 0.0803, 0.9866, 0.655], ["Ga", 0.5822, 0.787, 0.8201], ["Ga", 0.1389, 0.1307, 0.9186], ["O", 0.7192, 0.0435, 0.9191], ["Ga", 0.9338, 0.625, 0.7853], ["Ga", 0.5453, 0.6435, 0.5743], ["Ga", 0.1538, 0.4127, 0.9071], ["O", 0.8219, 0.2749, 0.8917], ["O", 0.7005, 0.174, 0.5492], ["Ga", 0.8951, 0.3754, 0.7674], ["O", 0.3813, 0.3481, 0.9764], ["Ga", 0.0732, 0.3711, 0.7017], ["Ga", 0.623, 0.9434, 0.8872], ["O", 0.2749, 0.7757, 0.6678], ["O", 0.7038, 0.3938, 0.499], ["O", 0.3595, 0.442, 0.7878], ["O", 0.5284, 0.071, 0.8807], ["O", 0.0971, 0.4652, 0.6562], ["O", 0.6057, 0.1419, 0.4677], ["Ga", 0.6013, 0.7008, 0.7445], ["Ga", 0.5842, 0.9825, 0.7479], ["Ga", 0.7957, 0.5006, 0.4749], ["Ga", 0.1369, 0.1316, 0.6383], ["N", 0.6725, 0.2766, 0.7229], ["Ga", 0.3914, 0.1487, 0.7889], ["O", 0.715, 0.5288, 0.6595], ["O", 0.7318, 0.9163, 0.5539], ["Ga", 0.1664, 0.6763, 0.9306], ["O", 0.6563, 0.5983, 0.5392], ["Ga", 0.4714, 0.9809, 0.6701], ["O", 0.3169, 0.6223, 0.8363], ["Ga", 0.0213, 0.3502, 0.5904], ["O", 0.1634, 0.3971, 0.5744], ["Ga", 0.988, 0.5678, 0.8607], ["O", 0.8542, 0.7418, 0.5609], ["Ga", 0.2989, 0.0585, 0.4975], ["O", 0.4072, 0.302, 0.7015], ["O", 0.5032, 0.3087, 0.5269], ["O", 0.1746, 0.5281, 0.9494], ["Ga", 0.8288, 0.2612, 0.8355], ["O", 0.8812, 0.6675, 0.8388], ["O", 0.3288, 0.6957, 0.7548], ["O", 0.1077, 0.6605, 0.8808], ["O", 0.3181, 0.9389, 0.888], ["O", 0.8906, 0.5937, 0.5042], ["Ga", 0.0578, 0.9385, 0.8557], ["Ga", 0.3949, 0.6004, 0.7897], ["N", 0.4073, 0.2353, 0.8362], ["O", 0.4712, 0.742, 0.5383], ["Ga", 0.88, 0.7532, 0.7128], ["N", 0.0568, 0.3318, 0.7571], ["O", 0.5548, 0.8489, 0.9218], ["Ga", 0.9987, 0.7202, 0.4927], ["O", 0.2326, 0.4539, 0.7118], ["N", 0.8394, 0.5227, 0.7593], ["O", 0.7318, 0.7964, 0.6411], ["Ga", 0.6462, 0.6146, 0.9181], ["O", 0.7402, 0.4928, 0.9296], ["Ga", 0.986, 0.2923, 0.4846], ["O", 0.8376, 0.2359, 0.7793], ["O", 0.4953, 0.1363, 0.6625], ["Ga", 0.3288, 0.4671, 0.5849], ["N", 0.7081, 0.8725, 0.8455], ["O", 0.4828, 0.591, 0.4773], ["O", 0.0919, 0.6506, 0.4564], ["Ga", 0.9053, 0.5853, 0.5585], ["O", 0.5206, 0.6995, 0.6221], ["Ga", 0.5995, 0.1479, 0.9291], ["N", 0.0517, 0.7305, 0.6248], ["O", 0.7214, 0.3898, 0.5735], ["O", 0.7798, 0.2733, 0.6383], ["O", 0.9705, 0.7611, 0.757], ["N", 0.1587, 0.8419, 0.8208], ["Ga", 0.0801, 0.4045, 0.8066], ["O", 0.843, 0.1031, 0.8487], ["N", 0.0166, 0.2051, 0.611], ["O", 0.1816, 0.9673, 0.4796], ["O", 0.771, 0.7206, 0.9097], ["O", 0.303, 0.2112, 0.4939], ["Ga", 0.7984, 0.258, 0.6932], ["O", 0.2887, 0.9872, 0.5462], ["N", 0.0683, 0.5673, 0.8098], ["O", 0.9249, 0.3876, 0.8254], ["N", 0.5218, 0.0349, 0.557], ["O", 0.7301, 0.694, 0.7137], ["O", 0.6209, 0.9651, 0.6933], ["Ga", 0.7536, 0.9471, 0.6682], ["O", 0.3049, 0.1741, 0.9133], ["N", 0.0666, 0.027, 0.7476], ["Ga", 0.6102, 0.6671, 0.4923], ["Ga", 0.3985, 0.844, 0.9202], ["O", 0.6058, 0.1245, 0.982], ["O", 0.2989, 0.5894, 0.6207], ["N", 0.3232, 0.4334, 0.8926], ["O", 0.6377, 0.8221, 0.4939], ["O", 0.3396, 0.3792, 0.6308], ["O", 0.3219, 0.7015, 0.9176], ["Ga", 0.6819, 0.1971, 0.7717], ["O", 0.7069, 0.6154, 0.4537], ["O", 0.5522, 0.6398, 0.7916], ["O", 0.0741, 0.8091, 0.5318], ["Ga", 0.3731, 0.7737, 0.7125], ["O", 0.2695, 0.2221, 0.7632], ["Ga", 0.3738, 0.0316, 0.5903], ["O", 0.4315, 0.9705, 0.4829], ["Ga", 0.053, 0.895, 0.7776], ["Ga", 0.3707, 0.3564, 0.5026], ["Ga", 0.638, 0.6783, 0.6621], ["O", 0.1509, 0.0024, 0.9534], ["Ga", 0.9913, 0.0158, 0.6999], ["O", 0.0777, 0.7764, 0.9574], ["Ga", 0.7929, 0.8356, 0.5144], ["O", 0.1153, 0.2837, 0.936], ["O", 0.955, 0.8819, 0.8928], ["Ga", 0.7586, 0.7728, 0.9603], ["N", 0.5473, 0.287, 0.9122], ["O", 0.4905, 0.4971, 0.5749], ["Ga", 0.1174, 0.7196, 0.5762], ["O", 0.8776, 0.121, 0.6847], ["N", 0.6469, 0.6633, 0.9733], ["N", 0.5195, 0.1262, 0.7575], ["O", 0.9012, 0.3814, 0.6968], ["O", 0.4488, 0.8192, 0.8408], ["O", 0.1643, 0.3566, 0.8476]]}, "definitions": "The barrier for holes is the channel's valence edge less the insulator's, and that for electrons is the insulator's conduction edge less the channel's. By our own rule, the glass's valence edge passes over one filled level for every 20 anions, which in oxides usually puts it 0.2 to 0.7 eV under the highest, and with nitrogen can put it further. Its conduction edge passes over up to as many empty levels that are spread over fewer than ten atoms.", "run_times": ["r²SCAN and HSE06 on the channel's crystal in our DFT code (8 atoms): 28 s on 16 vCPUs (AMD EPYC).", "melt, quench and vibrations of the glass with PET-MAD, 6 runs (130 atoms): 6,587 to 6,992 s each on 4 vCPUs (AMD EPYC).", "r²SCAN relaxation of the glass in our DFT code, 6 runs (130 atoms): 190 to 612 s each on 16 vCPUs (AMD EPYC, Intel Xeon).", "levels of the glass in our DFT code, once with HSE06 and twice with dielectric-dependent PBE0, 6 runs (130 atoms): 542 to 1,882 s each on 16 vCPUs (AMD EPYC, Intel Xeon).", "melt and quench of the insulator on the channel with PET-MAD, 10 runs (276 atoms): 729 to 1,664 s each on 16 vCPUs (AMD EPYC, Intel Xeon).", "r²SCAN relaxation of the stack in our DFT code, 10 runs (276 atoms): 259 to 909 s each on 16 vCPUs (AMD EPYC, Intel Xeon)."]}